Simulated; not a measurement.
{"title": "Diffusion of Pd through RuTi, by Ru vacancies", "series": ["Guests in RuTi, on the Ru site", "Pd in intermetallic compounds, on a host atom's site"], "method": "Plane-wave PAW DFT in our DFT code, in a neutral periodic cell of the ideal crystal, of fixed size, at 0 K, with no zero-point energy or spin–orbit coupling. The learned potential PET-OMat-S 1.0 proposed starting structures, and gives none of the values. r²SCAN relaxed them with quicker settings: a 2×2×2 k-mesh, a smearing of 0.2 eV, coarser grids, larger cores for a host's late metals, and plane waves that fade out around 390 eV. r²SCAN's energies are single points at those structures, on a 5×5×5 mesh (interpolated from a coarser one) with that cutoff at 450 eV and a search for lower electronic and magnetic states, and are extrapolated from a smearing of 0.1 eV to none. PBEsol, RPBE and optB86b-vdW gave single points on the coarse mesh, with spin only where r²SCAN has moments and with those structures stretched to each one's own lattice, and take r²SCAN's correction for the mesh.", "search": "The potential found 7 forms and tried 44 paths between them. r²SCAN then made 7 relaxations, screened the saddles that could matter by single points, and made 3 climbing-image elastic bands, from bent starts. No saddle's vibrations were calculated. The search allows one vacancy, within 5.6 Å of the guest, and at most one host atom on a wrong site, so it leaves out clusters of vacancies. This is diffusion through the perfect lattice, while in a real film grain boundaries are often much faster.", "definitions": "The migration barrier is the highest saddle of the lowest path found on which the guest can travel without end, over the defect's lowest form. The pair has to travel as a whole, so the vacancy must also get round the guest, or leave it and come back. A binding energy is positive where the two attract. The activation energies are the highest saddle over the lone guest on its site, with and without the cost of making the vacancy, and hold at low temperature while few guests are paired. But where a vacancy costs less than the binding energy, most guests on these sites are paired in equilibrium, so the one with equilibrium vacancies counts from the pair, and equals the migration barrier. Clusters aren't allowed for. A guest that prefers another sort of site has to pay that difference too. A removed host atom goes to a reservoir at either of two limits. Each is where the host meets that pure element (hexagonal close-packed Ru; hexagonal close-packed Ti) or, if that comes first, where the other element's vacancies cost nothing. Each method has its own limits, which are named as in r²SCAN. These are outer bounds, which ignore antisites, the host's other compounds and any that the guest would form. A relaxation volume is by how much the defect would swell a free crystal, and directions are on the conventional cell's three axes.", "known_errors": "Against measurements, the main method's activation energies with equilibrium vacancies, taken at a pure element's chemical potential or midway between the two and not at these records' narrower limits, were 51% off on average (2.25 eV, and at worst 101% too high, for Mo in MoSi₂) for 10 cases in TiC, ZrC, NbC, NiAl, MoSi₂, TiSi₂, CoSi₂ and TiN, and 9 were too high. That misses our mark for the values. The other functionals erred alike. The cell's size and the search's limits explain a part. The rest, which wasn't tested, is probably that real samples are off stoichiometry, and diffuse by clusters of defects or along boundaries. So diffusion in a real film may be many decades faster. The barrier wasn't checked apart from the other terms. In tests, a final mesh 1.6 times as dense moved 9 barriers by 0.01 eV on average (0.4% of their size, and 0.03 eV at most), and 21 vacancies' formation energies by 0.03 eV on average (1.4% of their size, and 0.13 eV at most). Cells of twice the size moved 14 barriers by 0.09 eV on average (3.0% of their size, and 0.39 eV at most), and 12 vacancies' formation energies by 0.07 eV on average (2.3% of their size, and 0.29 eV at most). VASP in our DFT code's place moved 7 barriers by 0.01 eV on average (0.3% of their size, and 0.02 eV at most), and 4 vacancies' formation energies by 0.01 eV on average (0.3% of their size, and 0.02 eV at most). The search can miss a lower path or form. Of 53 routes that a test searched again, twice as hard and with other potentials, 4 ended with a saddle or a resting form over 0.1 eV lower, and 2 with one that much higher, by up to 23% of the barrier. Binding energies are less sure in proportion. The denser mesh moved 7 of them by 0.03 eV on average (9% of their size, and 0.06 eV at most), and the larger cells moved 10 by 0.04 eV (10%, and 0.14 eV at most).", "doubts": ["Some of these results are doubtful; see the notes after them."], "host": {"name": "RuTi", "structure": "CsCl type", "space_group": "Pm-3m (221)", "r²SCAN lattice constants, Å": [3.066, 3.066, 3.066], "r²SCAN bulk modulus, GPa": 229, "supercell": "108 sites, at least 13.01 Å from their images", "formation energy, eV per atom": {"r²SCAN": -0.85, "PBEsol": -0.75, "RPBE": -0.74, "optB86b-vdW": -0.76}, "r²SCAN mean Bader charges, e": {"Ru": -1.45, "Ti": 1.45}, "r²SCAN chemical potentials, in eV from the pure elements'": {"Ru-rich": {"Ru": 0.0, "Ti": -1.7}, "Ti-rich": {"Ru": -1.7, "Ti": 0.0}}}, "values": {"migration barrier, eV": {"r²SCAN": 4.17, "PBEsol": 4.04, "RPBE": 3.78, "optB86b-vdW": 3.89}, "vacancy's formation energy, eV": {"against pure Ru": {"r²SCAN": 2.89, "PBEsol": 2.72, "RPBE": 2.51, "optB86b-vdW": 2.67}, "Ru-rich": {"r²SCAN": 2.89, "PBEsol": 2.72, "RPBE": 2.51, "optB86b-vdW": 2.67}, "Ti-rich": {"r²SCAN": 1.19, "PBEsol": 1.21, "RPBE": 1.03, "optB86b-vdW": 1.14}}, "activation energy with equilibrium vacancies, eV": {"Ru-rich": {"r²SCAN": 6.83, "PBEsol": 6.63, "RPBE": 6.15, "optB86b-vdW": 6.46}, "Ti-rich": {"r²SCAN": 5.14, "PBEsol": 5.12, "RPBE": 4.67, "optB86b-vdW": 4.93}}, "binding energy of the lowest pair, eV": {"r²SCAN": 0.23, "PBEsol": 0.13, "RPBE": 0.14, "optB86b-vdW": 0.1}, "activation energy at a fixed concentration of vacancies, eV": {"r²SCAN": 3.94, "PBEsol": 3.91, "RPBE": 3.64, "optB86b-vdW": 3.79}, "r²SCAN binding energy of a pair 5.31 Å apart, partly with the quicker settings, eV": 0.13, "the path's highest hop that moves the guest": {"in which": "the guest moves 3.1 Å", "its top over the lowest pair, eV": {"r²SCAN": 3.72, "PBEsol": 3.67, "RPBE": 3.36, "optB86b-vdW": 3.49}}, "directions": "That barrier is for travel in all three dimensions.", "agreement": "r²SCAN, PBEsol, RPBE and optB86b-vdW put the migration barrier from 3.78 to 4.17 eV, a spread of 9% of r²SCAN's value."}, "rates": {"about": "Each is log₁₀ of a rate in s⁻¹, as ν exp(−E/kT) with that functional's energy. ν is 4.6 THz, the frequency in a sine-shaped well of the limiting hop's r²SCAN height, length and mass. That leaves out the entropy and the number of equivalent hops, which can add two or more decades, and an error of 0.1 eV is 0.75 decades at 400 °C.", "one pair's passages over the highest saddle": {"100 °C": {"r²SCAN": -43.7, "PBEsol": -41.9, "RPBE": -38.4, "optB86b-vdW": -39.9}, "400 °C": {"r²SCAN": -18.6, "PBEsol": -17.6, "RPBE": -15.6, "optB86b-vdW": -16.5}, "800 °C": {"r²SCAN": -6.9, "PBEsol": -6.3, "RPBE": -5.1, "optB86b-vdW": -5.6}}}, "the lowest form, in r²SCAN": {"form": "The guest is on a site of Ru, 0.02 Å from its centre. Empty site: Ru (3.1 Å from the guest).", "guest's nearest atoms' distances, Å": {"Ti": [2.69, 2.69, 2.69, 2.69, 2.7, 2.7, 2.7, 2.7], "Ru": [3.05, 3.05, 3.05, 3.05, 3.05]}, "guest's Bader charge, e": -1.55, "guest's Bader volume, Å³": 21.3, "guest's moment, μB": 0.0, "relaxation volume, Å³": -1.7, "atoms around the guest (x y z from it, Å)": "Ti 1.56 -1.56 -1.54; Ti -1.56 -1.56 -1.54; Ti 1.56 1.56 -1.54; Ti -1.56 1.56 -1.54; Ti 1.53 1.53 1.62; Ti -1.53 -1.53 1.62; Ti 1.53 -1.53 1.62; Ti -1.53 1.53 1.62; Ru 0.00 0.00 -3.05; Ru 0.00 -3.05 0.02; Ru 3.05 0.00 0.02; Ru 0.00 3.05 0.02; Ru -3.05 0.00 0.02"}, "the highest saddle, in r²SCAN": {"on a hop in which": "an atom of Ru moves 3.08 Å", "that atom's nearest atoms' distances, Å": {"Ti": [2.32, 2.32, 2.34, 2.34]}, "guest's nearest atoms' distances, Å": {"Ti": [2.66, 2.66, 2.69, 2.69, 2.7, 2.7, 2.74, 2.74], "Ru": [3.02, 3.03, 3.07, 3.08, 3.08]}, "guest's Bader charge, e": -1.42, "guest's Bader volume, Å³": 20.2, "guest's moment, μB": 0.0, "relaxation volume, Å³": 3.2, "atoms around the guest (x y z from it, Å)": "Ti -1.56 1.54 -1.50; Ti 1.56 1.54 -1.50; Ti 1.56 -1.57 -1.53; Ti -1.56 -1.57 -1.53; Ti 1.52 1.48 1.67; Ti -1.52 1.48 1.67; Ti -1.67 -1.57 1.51; Ti 1.67 -1.57 1.51; Ru 0.00 3.02 0.07; Ru 0.00 -0.02 -3.03; Ru 0.00 -3.07 0.04; Ru 3.08 -0.01 0.05; Ru -3.08 -0.01 0.05; Ru 0.00 -1.53 3.12"}, "path": {"about": "Energies here are r²SCAN's with the quicker settings, over form A, which is the lowest with the final ones. These hops can be repeated without end, and each round advances the guest by 1.77 Å along [1 -1 1] on average.", "forms": {"A": {"energy, eV": 0.0, "form": "The guest is on a site of Ru, 0.02 Å from its centre. Empty site: Ru (3.1 Å from the guest)."}, "B": {"energy, eV": 0.08, "form": "The guest is on a site of Ru, 0.0 Å from its centre. Empty site: Ru (4.3 Å from the guest)."}}, "hops": [{"from": "A", "to": "B", "in which": "an atom of Ru moves 3.08 Å", "top, eV": 4.19}, {"from": "B", "to": "A", "in which": "an atom of Ru moves 3.08 Å", "top, eV": 4.19}, {"from": "A", "to": "A", "in which": "the guest moves 3.1 Å", "top, eV": 3.74}]}, "notes_on_the_results": {"doubts": ["A host atom's hop limits the path, and atoms can take wrong sites well under its top. Cycles with two host atoms on wrong sites weren't tried, so the barrier is an upper bound."]}, "run_times": ["r²SCAN relaxation of the perfect supercell, in our DFT code (108 atoms): 68 s on 16 vCPUs (AMD EPYC).", "r²SCAN single points at the full cutoff, on the fine mesh with a search for lower electronic states, and on the coarse mesh, in our DFT code, 2 runs (107 to 108 atoms): 961 to 1,206 s each on 16 vCPUs (AMD EPYC).", "single points in PBEsol, RPBE, optB86b-vdW, in our DFT code, 2 runs (107 to 108 atoms): 183 to 217 s each on 8 vCPUs (AMD EPYC).", "relaxations of a reference crystal or molecule in each functional, in our DFT code, 8 runs (1 to 2 atoms): 6 to 15 s each on 8 vCPUs (AMD EPYC, Intel Xeon).", "a search for forms and paths with the learned potential PET-OMat-S 1.0, which only proposes structures (107 atoms): 383 s on 8 vCPUs (AMD EPYC).", "a stretch of the search for the lowest path, which is many r²SCAN relaxations and elastic bands, in our DFT code (107 atoms): 97 s on one H100.", "r²SCAN single points at the full cutoff, on the fine mesh with a search for lower electronic states, and on the coarse mesh, in our DFT code, 5 runs (107 to 108 atoms): 41 to 66 s each on one H100.", "single points in PBEsol, RPBE, optB86b-vdW, in our DFT code, 2 runs (107 to 108 atoms): 12 to 27 s each on one H100.", "a search for single sites' forms with the learned potential PET-OMat-S 1.0, which only proposes structures, 2 runs (107 to 108 atoms): 35 to 382 s each on 4 vCPUs (AMD EPYC).", "r²SCAN relaxations of one site, in our DFT code, 2 runs (107 to 108 atoms): 60 to 105 s each on 8 vCPUs (AMD EPYC, AMD EPYC 9755)."]}